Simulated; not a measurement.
{"formula": "Sr3Mg2Cu2P4", "space_group": "P-3m1", "property": "band gap under pressure", "method": {"name": "r²SCAN, from cells of slightly less and more volume with the shape and atoms relaxed, at 0 K", "program": "dft", "known_error": "In our tests of r²SCAN on nine mostly stiff crystals without moments, the gap's dE/d ln V was on average 1.0 eV from the measured one and its dE/dP 7 meV per GPa, though a soft crystal's error per GPa can be many times that."}, "caution": "Some of these results are doubtful; see the notes after them.", "values": {"gap_slope_with_pressure_meV_per_GPa": -10.6, "gap_slope_with_log_volume_eV": 0.68, "least_direct_gap_slope_with_log_volume_eV": null, "hydrostatic_bulk_modulus_GPa": 64.6}, "structure": {"cell": {"a": 4.19, "c": 15.743}, "sites": [["Sr", "1a", 0, 0, 0], ["Sr", "2c", 0, 0, 0.2664], ["Mg", "2d", "1/3", "2/3", 0.4406], ["Cu", "2d", "1/3", "2/3", 0.8665], ["P", "2d", "1/3", "2/3", 0.1332], ["P", "2d", "1/3", "2/3", 0.6093]], "relaxed_in": "r²SCAN", "starting_structure": "a calculated one, made by putting other elements into a structure from the Materials Project or the Crystallography Open Database and relaxing it with the learned potential PET-OMat"}, "ground_state": {"method": "r²SCAN", "program": "dft", "energy_above_hull_meV_per_atom": 11, "band_gap_eV": 0.5, "magnetic_order": "none"}, "notes_on_the_results": {"notes": ["With 2% less and more volume (steps of 0.02 in ln V), and the shape and atoms relaxed, the pressure changes by +1.35 and −1.24 GPa, which is a bulk modulus of 64.6 GPa. Each 1% of volume changes a by 0.29% and c by 0.41%.", "The r²SCAN gap changes by −14 meV when squeezed and by +14 meV when stretched, so dE/d ln V is 0.68 eV and dE/dP is −10.6 meV per GPa.", "The least direct gap changes by +52 meV when squeezed and by −75 meV when stretched. Those make no single slope. The squeezed side alone gives a dE/d ln V of −2.60 eV and the stretched side −3.77, and neither counts as a result.", "A slope of under 1 eV in the volume is within the method's error, so even its sign is unsure.", "The remaining notes are on the crystal's structure and ground state.", "At its size, the gap in r²SCAN is typically 20 to 40% too narrow, by our tests, and can be under half the real one."]}, "run_times": {"this_property": ["r²SCAN relaxation in a fixed cell, 5 runs (11 atoms, 225 k-points): from 8 s (2 steps) to 14 s (4 steps) on 16 vCPUs (AMD EPYC), summing to 52 s.", "r²SCAN single point with band energies, 3 runs (11 atoms, 144 k-points, bands at 27 k-points): 12 to 14 s each on 4 vCPUs (AMD EPYC), summing to 38 s.", "Together these used 16 vCPU-minutes."]}}